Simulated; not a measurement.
{"material": "amorphous Ge₄₀Te₃₈Se₂₂", "family": "selector and phase-change alloys", "design": {"base": "Ge", "second": "Se", "second_percent": 22, "third": "Te", "third_percent": 38, "fourth": null, "fourth_percent": 0}, "nominal_atomic_percent": {"Ge": 40.0, "Se": 22.0, "Te": 38.0}, "method": "One cell of this glass, which learned potentials quenched from the melt and DFT then relaxed. One cell's values scatter about the glass's. The melts were cooled under a load, which was chosen to bring six trial glasses near their measured densities. So fast a quench leaves more disorder than a real glass has, and the composition may really crystallise or unmix. VASP then calculated the cells in r²SCAN+rVV10 at one k-point, without spin. A cell counts as relaxed if no force is over 0.15 eV/Å. A learned potential proposes how the ions follow a strain or a field, and directions in which it slides are pinned. That can leave one cell's modulus a fifth too high. The moduli are Voigt's averages, an upper bound. Neighbours are counted within 0.4 Å of the sum of their covalent radii but not across four-membered rings, and their means are over the atoms. The mean bond length averages each kind of bond's median. The formation energy is from the elements' crystals and molecules, whose runs had their own cutoff and k-meshes, with no correction. The electrons' responses are plain r²SCAN's. The spectrum is of independent electrons on a finer mesh, with the empty bands raised by HSE06's shift. Tauc's line is fitted where α is 100,000 to 400,000 per cm. The index is at 1550 nm, from that spectrum alone. The index leaves out the defects' absorption, below the Tauc gap or under 0.25 eV in r²SCAN. A nearly gapless cell's index can be a fifth from the others'.", "check_against_measurements": {"summary": "Against measurements on chalcogenide films and glasses, this method's mean error, and its root-mean-square error in a change, were: density 3% low and 4% (32 cases, and 1 with no value); Young's modulus 14% low and 20% (32 cases); index 7% high and 11% (18 cases); dielectric constant κ 4% high and 24% (8 cases, and 2 with no value); Tauc gap 22% low and 29% (27 cases). Over amorphous materials of all sorts, they were 1% high and 2% for 50 bond lengths, and 1% high and 13% for 53 coordination numbers. Between like materials the Tauc gap did no better than predicting no change. There were too few cases to judge dielectric constant κ. No formation energy or thermal conductivity was compared.", "properties": {"density": {"bar": "met", "least_change_taken_as_resolved": "10%"}, "Young's modulus": {"bar": "missed, with an error in a change of 20%, against a bar of 13% and 44% for predicting no change", "least_change_taken_as_resolved": "22%"}, "refractive index": {"bar": "missed, with an error in a change of 11%, against a bar of 3.5% and 22% for predicting no change", "least_change_taken_as_resolved": "13%"}, "mean bond length": {"bar": "missed, with an error in a change of 2.7% among films, against a bar of 2% and 22% for predicting no change", "least_change_taken_as_resolved": "4%"}, "mean coordination number": {"bar": "missed, with an error in a change of 13% (15% among films), against a bar of 10% and 69% for predicting no change", "least_change_taken_as_resolved": "17%"}}, "failed": {"Tauc gap, between like materials": "an error in a change of 29%, against a bar of 9% and 24% for predicting no change"}}, "atoms_in_the_cell": {"Ge": 40, "Se": 22, "Te": 38}, "density_g_per_cm3": 5.208, "youngs_modulus_gpa": 24.155, "mean_coordination": 2.8, "mean_bond_length_angstrom": 2.576, "formation_energy_ev_per_atom": -0.026, "static_dielectric_constant": 22.159, "refractive_index": 4.133, "tauc_gap_ev": 0.553, "bulk_modulus_gpa": 21.083, "shear_modulus_gpa": 9.226, "electronic_dielectric_constant": 13.463, "hse06_gap_between_levels_at_gamma_ev": 0.839, "failures": [], "structure_from_the_learned_potential": {"cubic_cell_side_angstrom": 14.388, "positions_angstrom": {"Ge": [[7.026, 8.712, 10.633], [2.253, 10.3, 8.834], [5.029, 8.445, 5.25], [5.588, 3.408, 3.15], [2.215, 6.347, 10.699], [6.454, 8.788, 1.901], [0.833, 9.634, 12.029], [8.862, 6.739, 0.001], [1.58, 2.779, 10.388], [2.828, 0.918, 3.117], [5.928, 6.455, 8.341], [0.793, 12.286, 1.051], [9.357, 0.744, 2.882], [6.097, 3.036, 7.23], [3.926, 3.515, 8.334], [10.618, 12.95, 0.142], [1.272, 4.878, 1.606], [4.41, 11.458, 3.215], [2.092, 3.296, 3.347], [12.965, 2.618, 3.117], [11.93, 8.144, 14.1], [13.49, 10.069, 13.798], [13.589, 12.154, 9.649], [4.0, 0.284, 1.082], [13.741, 4.405, 14.377], [8.973, 4.17, 0.337], [7.924, 10.899, 4.241], [13.345, 6.653, 4.726], [9.733, 2.989, 5.617], [11.777, 5.299, 7.227], [0.719, 14.066, 2.879], [9.989, 12.195, 11.141], [6.963, 0.859, 13.332], [4.727, 3.599, 0.771], [11.833, 8.946, 7.638], [11.697, 6.215, 10.942], [8.902, 4.242, 9.299], [12.805, 11.625, 4.152], [1.52, 12.988, 6.657], [6.009, 1.789, 5.038]], "Se": [[3.227, 2.074, 14.107], [6.999, 5.174, 6.625], [3.843, 4.56, 4.421], [0.28, 4.769, 10.302], [6.593, 7.532, 14.287], [11.291, 1.453, 4.396], [13.556, 6.543, 13.225], [5.623, 10.861, 5.39], [14.003, 13.896, 4.977], [14.388, 11.167, 7.637], [13.107, 12.517, 13.847], [0.424, 9.951, 1.434], [11.261, 5.309, 4.879], [10.423, 6.896, 8.376], [13.767, 1.088, 1.489], [12.699, 14.23, 9.098], [0.183, 3.2, 4.79], [6.443, 8.731, 8.146], [9.224, 11.466, 13.279], [0.509, 6.811, 2.888], [6.364, 0.363, 1.321], [0.455, 8.253, 10.132]], "Te": [[8.212, 0.407, 5.372], [3.37, 5.783, 0.377], [12.005, 8.873, 4.878], [2.425, 8.821, 6.24], [10.976, 0.289, 11.162], [6.654, 3.728, 13.445], [11.857, 10.454, 10.618], [10.151, 4.112, 11.765], [3.303, 6.096, 8.004], [1.362, 12.038, 11.126], [4.301, 12.184, 8.113], [10.403, 12.555, 2.72], [10.019, 7.991, 12.241], [3.08, 9.044, 13.199], [3.968, 8.75, 2.687], [7.451, 1.928, 9.13], [4.292, 9.034, 10.685], [7.883, 11.845, 9.608], [11.14, 12.492, 6.176], [9.681, 0.983, 13.873], [14.23, 6.147, 7.135], [7.938, 4.454, 2.998], [4.056, 0.063, 5.206], [1.937, 1.902, 7.953], [6.111, 12.513, 11.804], [0.747, 1.005, 12.101], [6.748, 5.865, 10.677], [3.285, 12.372, 0.092], [1.752, 11.057, 4.72], [12.894, 2.501, 12.605], [7.963, 8.145, 3.923], [11.826, 4.493, 1.747], [6.845, 11.297, 1.61], [4.019, 3.459, 10.943], [11.223, 2.907, 8.0], [4.353, 13.957, 10.202], [9.535, 10.447, 7.098], [10.302, 8.064, 1.805]]}}, "structure_relaxed_by_dft": {"cubic_cell_side_angstrom": 14.464, "positions_angstrom": {"Ge": [[7.199, 8.685, 10.449], [2.281, 10.175, 8.887], [5.036, 8.505, 4.987], [5.65, 3.141, 3.248], [2.18, 6.34, 10.785], [6.441, 8.849, 1.64], [0.947, 9.706, 12.079], [8.884, 6.747, 14.371], [1.524, 2.795, 10.497], [2.616, 0.882, 3.209], [5.796, 6.405, 8.279], [0.683, 12.398, 1.155], [9.159, 1.219, 2.981], [6.045, 2.934, 7.266], [3.85, 3.429, 8.355], [10.928, 13.049, 0.277], [1.554, 4.995, 1.778], [4.698, 11.646, 3.063], [2.07, 3.289, 3.475], [12.914, 2.705, 3.412], [12.016, 8.286, 14.301], [13.631, 10.14, 13.808], [13.621, 12.073, 9.53], [3.878, 0.325, 1.186], [13.962, 4.81, 0.405], [9.247, 4.186, 14.404], [8.163, 10.471, 4.326], [13.463, 6.689, 4.274], [9.817, 3.329, 6.272], [11.809, 5.641, 7.448], [0.452, 14.175, 2.912], [10.12, 12.271, 11.237], [7.185, 0.627, 13.668], [4.924, 3.559, 0.85], [12.432, 9.206, 7.059], [11.736, 6.037, 11.023], [8.789, 4.411, 9.191], [12.173, 11.993, 4.501], [1.696, 12.997, 6.817], [5.969, 1.568, 5.151]], "Se": [[3.28, 2.168, 14.279], [6.811, 5.104, 6.557], [3.906, 4.404, 4.556], [0.309, 4.78, 10.228], [6.608, 7.549, 14.108], [11.103, 1.682, 4.612], [13.928, 6.905, 13.687], [5.856, 10.87, 5.238], [13.796, 13.735, 4.963], [14.456, 11.047, 7.524], [13.357, 12.674, 13.862], [0.416, 10.068, 1.433], [10.566, 5.588, 5.439], [10.559, 6.968, 8.986], [13.617, 1.248, 1.637], [12.814, 14.22, 9.055], [0.173, 3.23, 4.999], [6.506, 8.637, 7.992], [9.489, 11.6, 13.45], [1.185, 6.864, 3.211], [6.226, 0.296, 1.595], [0.405, 8.195, 10.311]], "Te": [[8.02, 0.029, 5.175], [3.665, 5.801, 0.47], [12.577, 9.37, 4.302], [2.559, 8.898, 6.079], [11.241, 0.182, 11.24], [6.815, 3.457, 13.49], [11.861, 10.441, 10.509], [9.985, 3.919, 11.616], [3.177, 6.02, 8.031], [1.365, 12.097, 10.959], [4.08, 12.15, 8.002], [10.248, 12.356, 2.722], [10.234, 7.923, 12.348], [3.266, 9.146, 13.136], [3.97, 9.003, 2.466], [7.534, 1.956, 9.133], [4.442, 8.97, 10.606], [7.919, 11.867, 9.765], [10.742, 12.371, 6.689], [9.991, 0.972, 14.048], [14.089, 6.864, 7.036], [8.151, 3.921, 3.065], [3.886, 14.419, 5.245], [1.837, 1.766, 8.091], [5.95, 12.748, 11.533], [0.438, 1.26, 12.301], [6.778, 5.773, 10.579], [3.087, 12.549, 0.111], [2.034, 11.252, 4.724], [13.051, 3.098, 13.058], [7.791, 7.757, 3.663], [12.042, 4.864, 2.213], [6.94, 11.339, 1.328], [4.05, 3.284, 10.966], [11.939, 3.172, 8.087], [4.364, 14.277, 9.823], [9.338, 10.013, 6.801], [10.156, 8.104, 1.844]]}}, "run_times": ["melt and quench on a learned NEP in LAMMPS, and an anneal on PET-MAD-S 1.6, 6 runs (100 atoms): 749 to 1,441 s each on 4 vCPUs (AMD EPYC, Intel Xeon).", "r²SCAN+rVV10 relaxation in VASP, 6 runs (100 atoms): 537 to 2,071 s each on 16 vCPUs (AMD EPYC, Intel Xeon).", "r²SCAN response to a field in VASP, 4 runs (100 atoms): 2,436 to 3,221 s each on 16 vCPUs (AMD EPYC).", "r²SCAN+rVV10 force constants in VASP, 4 runs (100 atoms): 408 to 771 s each on 16 vCPUs (AMD EPYC, Intel Xeon).", "r²SCAN+rVV10 elastic constants in VASP, 6 runs (100 atoms): 865 to 1,245 s each on 16 vCPUs (AMD EPYC, Intel Xeon).", "HSE06 levels in VASP, 4 runs (100 atoms): 241 to 401 s each on 16 vCPUs (AMD EPYC).", "r²SCAN optical spectrum in VASP, 4 runs (100 atoms): 371 to 661 s each on 16 vCPUs (AMD EPYC, Intel Xeon)."]}